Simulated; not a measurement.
{"formula": "Sr3Rh2O6", "space_group": "R-3c", "property": "relaxed structure and formation energy", "method": {"name": "r²SCAN", "program": "dft", "known_error": "On oxides and halides in our tests, it missed measured formation enthalpies by 0.07 eV per atom and volumes by 1% on average. Its competing phases and elements may have used any of our builds. Put on one zero, their energies agreed within 0.13 meV per atom in nine of ten, but about one magnetic run in fifty ended in another state."}, "notes": ["A learned potential took the relaxation's first steps, and DFT finished it. No distortion of lower symmetry was looked for, except any that an order of spins or orbitals brings, so the crystal may be unstable against one.", "The hull is built from a list of measured and predicted phases of these elements, in the same method. Most of those were relaxed by a learned potential and then loosely by DFT, which in a few left the potential's cell as it was.", "In our tests the cohesive energies of 22 transition metals missed by 0.4 eV per atom on average, and a compound carries its elements' errors in proportion.", "A label such as Rh1 counts that element's sites, in the structure's order.", "The formation energy is relative to fcc Sr (ferromagnetic in r²SCAN, unlike the real metal; the moments lower that metal by about 8 meV per Sr atom), fcc Rh and O₂ molecules.", "Our list of phases has no other structure of this formula, so none was compared.", "In our tests on compounds of Rh, Ir, Pd, Pt or Au with oxygen or a halogen, the gap in r²SCAN was typically 30 to 50% narrower than HSE06's, which may itself be too wide."], "values": {"formation_energy_eV_per_atom": -2.104, "energy_above_hull_meV_per_atom": 16, "cohesive_energy_eV_per_atom": 5.13, "band_gap_eV": 1.13, "gap_is_direct": true, "least_direct_gap_eV": 1.13, "density_g_per_cm3": 6.34, "volume_Å3_per_atom": 13.44, "magnetic_order": "none", "dimensions_of_bonding": 3, "is_polar": false, "nearest_neighbours_Å": {"Rh–O": 2.03, "Sr–O": 2.5}, "neighbours": {"Sr": "8 O (2 at 2.50, 2 at 2.54 and 4 at 2.73 Å)", "Rh1": "6 O at 2.15 Å [distorted RhO₆ trigonal prism]", "Rh2": "6 O at 2.03 Å [RhO₆ octahedron, angles 81 to 99°]", "O": "2 Rh at 2.03 and 2.15 Å (86° apart) and 4 Sr (1 at 2.50, 1 at 2.54 and 2 at 2.73 Å)"}, "shortest_distances_of_other_pairs_Å": {"Rh–Rh": 2.85, "Sr–Rh": 3.16, "Sr–Sr": 3.56}, "lowest_mixture_of_other_formulas": [{"formula": "Sr6Rh5O15", "space_group": "R32", "share_of_atoms": 0.591, "formation_energy_eV_per_atom": -1.992, "structure_is_from": "the Materials Project"}, {"formula": "Sr4RhO6", "space_group": "R-3c", "share_of_atoms": 0.375, "formation_energy_eV_per_atom": -2.512, "structure_is_from": "the Materials Project"}, {"formula": "Rh", "share_of_atoms": 0.034}], "energy_above_that_mixture_meV_per_atom": 16}, "structure": {"cell": {"a": 9.473, "c": 11.416}, "sites": [["Sr", "18e", 0.3671, 0, 0.25], ["Rh", "6a", 0, 0, 0.25], ["Rh", "6b", 0, 0, 0], ["O", "36f", 0.0282, 0.1733, 0.3832]], "relaxed_in": "r²SCAN", "before_relaxation": {"source": "a guess, made by putting other elements into another crystal's structure, and relaxing or resizing it with learned potentials", "space_group": "R-3c", "cell": {"a": 9.508, "c": 11.394}, "sites": [["Sr", "18e", 0.3686, 0, 0.25], ["Rh", "6a", 0, 0, 0.25], ["Rh", "6b", 0, 0, 0], ["O", "36f", 0.0347, 0.1749, 0.3813]]}}, "notes_on_the_results": {"notes": ["Through its 8 O, Sr shares faces with 4 Sr and 2 Rh, edges with 4 Sr and 3 Rh, and corners with 4 Sr and 4 Rh. Through its 6 O, Rh1 shares faces with 2 Rh, edges with 9 Sr, and corners with 6 Sr. Through its 6 O, Rh2 shares faces with 6 Sr and 2 Rh, and corners with 6 Sr.", "The relaxed crystal is itself among the listed phases, one built by analogy with a form of Sr₃Co₂O₆.", "No moments survive from a start with parallel spins.", "The band gap is direct, at the zone-boundary point k = (0.5, 0.5, 0). The conduction bands are as low at a point near k = (0.01, 0.2, 1.17), to within 0.01 eV. Here k is in the reciprocal axes of the conventional cell."]}, "run_times": {"relaxation_and_ground_state": ["The learned potential PET-MAD, first guess at the structure, which DFT may not use (22 atoms): 16 s on 4 vCPUs (AMD EPYC).", "r²SCAN single point, 2 runs (22 atoms): 16 s (128 k-points) and 18 s (32 k-points, spin-polarised) on 4 vCPUs (AMD EPYC).", "r²SCAN relaxation (22 atoms, 32 k-points, 6 steps): 20 s on 4 vCPUs (AMD EPYC).", "r²SCAN single point with band energies, 3 runs (22 atoms, 32 k-points): from 9 s (bands at 42 k-points) to 10 s (bands at 37 k-points) on 16 vCPUs (AMD EPYC), summing to 29 s.", "Together these used 12 vCPU-minutes."]}}